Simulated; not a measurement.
{"formula": "Y6AgGa5", "space_group": "Cmmm", "property": "orbital make-up of the electronic states", "method": {"name": "r²SCAN, with Löwdin's projections of the states", "program": "our DFT code", "known_error": "In our tests on 61 crystals, our DFT code and VASP agreed within 0.05 eV on a centre and 1 point on a share nine times in ten, but another choice of orbitals often changes a share by 10 to 60% of itself, and typically moves a centre by 0.1 eV, or by 0.3 for an early metal's d and 0.7 for a metal's p."}, "notes": ["Our DFT code projects the states on free atoms' orbitals, made orthogonal by Löwdin's method, and our own script averages over energy, so counts and shares are approximate.", "A shell's centre is the mean energy of the middle 80% of its filled states, over all its element's atoms, and its marks are the means around their 10% and 90% points. Its count includes its share of the bonds, so a formally empty shell has one too.", "Energies are from the Fermi level, and states are counted down to −12 eV, or −17 for Y 4d, Ga 4s and Ga 4p. A shell may have gaps between its marks, so its centre is a mean and needn't be a level. Weight in a distant band can pull a mark far out, and the centre too.", "Densities of states are of both spins, and are converged to about 5%, except beside narrow peaks and in dips. Those at the Fermi level are averaged over about 0.1 eV, so beside a steep edge they take in its tail.", "The rest of the states lies in shells that aren't named, such as most elements' outer s, or in no orbital, as between the atoms. Most metals' empty p shells aren't projected on, so their neighbours' counts and shares take in part of that weight.", "The d shell of Y is wide enough to take in part of the neighbours' states, so its weight in the filled states and at the Fermi level can be too high."], "values": {"filled_shells": {"Y 4d": {"electrons_per_atom": 2.1, "centre_eV": -2.14, "lower_mark_eV": -6.1, "upper_mark_eV": -0.3}, "Ag 4d": {"electrons_per_atom": 9.7, "centre_eV": -5.13, "lower_mark_eV": -5.3, "upper_mark_eV": -4.8}, "Ga 4s": {"electrons_per_atom": 1.2, "centre_eV": -6.38, "lower_mark_eV": -7.6, "upper_mark_eV": -3.7}, "Ga 4p": {"electrons_per_atom": 2.3, "centre_eV": -1.98, "lower_mark_eV": -4.8, "upper_mark_eV": -0.6}}, "states_at_the_fermi_level_per_eV_per_atom": 0.45, "mean_states_per_eV_per_atom_in_ranges_from_the_fermi_level": {"−1.5 to 0 eV": 0.57, "−0.3 to 0 eV": 0.61, "0 to 0.3 eV": 0.44, "0 to 1.5 eV": 0.83}, "shares_at_the_fermi_level_percent": {"Y 4d": 70, "Ga 4p": 21, "Ga 4s": 3, "Ag 4d": 1, "the rest": 5}, "states_at_the_fermi_level_per_eV_per_atom_of_its_element": {"Y 4d": 0.63, "Ag 4d": 0.08, "Ga 4s": 0.03, "Ga 4p": 0.22}}, "structure": {"cell": {"a": 5.065, "b": 15.225, "c": 7.147}, "sites": [["Y", "4k", 0, 0, 0.2532], ["Y", "8n", 0, 0.3317, 0.2506], ["Ag", "2b", 0.5, 0, 0], ["Ga", "2c", 0.5, 0, 0.5], ["Ga", "4i", 0, 0.1604, 0], ["Ga", "4j", 0, 0.1657, 0.5]], "relaxed_in": "r²SCAN", "starting_structure": "a calculated one from the Alexandria database"}, "ground_state": {"method": "r²SCAN", "program": "our DFT code", "energy_above_hull_meV_per_atom": 85, "magnetic_order": "none"}, "notes_on_the_results": {"notes": ["Within 1.5 eV of the Fermi level the density of states, per eV and atom and averaged over about 0.1 eV, is highest (1.41) at +1.10 eV. Within 1.5 eV of the Fermi level it is lowest (0.38) at +0.55 eV."]}, "run_times": {"this_property": ["Our DFT code, r²SCAN single point with density of states (12 atoms, 320 k-points, 1,764-point k-mesh for the density of states): 86 s on 16 vCPUs (Intel Xeon)."]}}